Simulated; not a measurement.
{"material": "amorphous Al₆₁Nb₃₉ oxide", "family": "amorphous high-κ oxides", "design": {"base": "Al", "second": "Nb", "second_percent": 39, "third": null, "third_percent": 0, "fourth": null, "fourth_percent": 0, "nitrogen": 0}, "nominal_atomic_percent": {"Al": 21.11, "Nb": 13.49, "O": 65.4}, "method": "One cell of this glass, which learned potentials quenched from the melt and DFT then relaxed. One cell's values scatter about the glass's. Springs kept the hot anions from pairing. So fast a quench leaves more disorder than a real glass has, and the composition may really crystallise or unmix. VASP then calculated the cells in r²SCAN+rVV10 at one k-point, without spin. A cell counts as relaxed if no force is over 0.15 eV/Å. A learned potential proposes how the ions follow a strain or a field, and directions in which it slides are pinned. That can leave one cell's modulus a fifth too high. The moduli are Voigt's averages, an upper bound. Neighbours are counted within 1.32 times the cation's usual distance to its three nearest anions, and their means are over the cations. The mean bond length averages each kind of bond's median. The formation energy is from the elements' crystals and molecules, whose runs had their own cutoff and k-meshes, with no correction. The electrons' responses are plain r²SCAN's. The spectrum is of independent electrons on a finer mesh, with the empty bands raised by HSE06's shift. Tauc's line is fitted where α is 30,000 to 200,000 per cm, and no gap is given where it ends well below the cells' lowest transitions. The index is at 633 nm, from ε∞ in a finite field, with that spectrum's dispersion.", "check_against_measurements": {"summary": "Against measurements on dense films and bulk glasses of oxides and oxynitrides, this method's mean error, and its root-mean-square error in a change, were: density 1% low and 5% (45 cases); Young's modulus 18% low and 21% (29 cases); index 1% high and 3% (34 cases); dielectric constant κ 3% low and 37% (76 cases); Tauc gap 13% low and 23% (31 cases, and 1 with no value). Over amorphous materials of all sorts, they were 1% high and 2% for 50 bond lengths, and 1% high and 13% for 53 coordination numbers. No formation energy or thermal conductivity was compared.", "properties": {"density": {"bar": "met", "least_change_taken_as_resolved": "12%"}, "Young's modulus": {"bar": "missed, with an error in a change of 21% (23% among films), against a bar of 11% and 64% for predicting no change", "least_change_taken_as_resolved": "26%"}, "refractive index": {"bar": "missed, with an error in a change of 4.1% among films, against a bar of 3.5% and 19% for predicting no change", "least_change_taken_as_resolved": "7%"}, "dielectric constant κ": {"bar": "missed, with an error in a change of 37% (45% among films), against a bar of 15% and 90% for predicting no change", "least_change_taken_as_resolved": "57%"}, "Tauc gap": {"bar": "missed, with an error in a change of 23%, against a bar of 9% and 39% for predicting no change", "least_change_taken_as_resolved": "26%"}, "mean bond length": {"bar": "missed, with an error in a change of 2.7% among films, against a bar of 2% and 22% for predicting no change", "least_change_taken_as_resolved": "4%"}, "mean coordination number": {"bar": "missed, with an error in a change of 13% (15% among films), against a bar of 10% and 69% for predicting no change", "least_change_taken_as_resolved": "17%"}}}, "atoms_in_the_cell": {"Al": 21, "Nb": 13, "O": 64}, "density_g_per_cm3": 3.891, "youngs_modulus_gpa": 123.264, "mean_coordination": 4.941, "mean_bond_length_angstrom": 1.884, "formation_energy_ev_per_atom": -3.044, "static_dielectric_constant": 13.382, "refractive_index": 1.932, "tauc_gap_ev": 4.314, "bulk_modulus_gpa": 92.274, "shear_modulus_gpa": 48.25, "electronic_dielectric_constant": 3.597, "hse06_gap_between_levels_at_gamma_ev": 4.508, "failures": [], "structure_from_the_learned_potential": {"cubic_cell_side_angstrom": 10.61, "positions_angstrom": {"Al": [[6.55, 10.158, 9.22], [9.994, 9.954, 5.178], [3.895, 9.316, 3.683], [3.742, 6.527, 5.044], [1.282, 8.11, 3.673], [10.459, 5.403, 0.766], [3.831, 5.935, 8.296], [3.3, 3.73, 10.021], [7.379, 4.401, 6.671], [8.829, 0.413, 10.21], [4.136, 8.487, 8.668], [8.678, 9.342, 7.3], [1.235, 7.415, 9.464], [8.683, 3.459, 9.472], [1.562, 2.85, 1.556], [5.171, 8.285, 0.975], [6.269, 7.241, 6.599], [3.774, 1.211, 2.229], [0.369, 7.287, 6.596], [9.885, 1.554, 2.952], [0.645, 2.221, 9.221]], "Nb": [[3.097, 2.025, 4.945], [9.225, 8.175, 1.134], [1.675, 4.382, 6.899], [4.917, 2.182, 7.709], [2.681, 5.91, 1.843], [6.794, 0.386, 2.111], [6.326, 5.231, 0.262], [1.67, 10.259, 7.446], [6.246, 10.386, 5.74], [5.678, 4.628, 3.939], [9.068, 6.15, 8.495], [0.039, 4.743, 3.983], [1.26, 10.1, 1.215]], "O": [[2.244, 9.302, 2.722], [2.792, 0.553, 0.959], [3.832, 5.572, 3.538], [0.438, 1.484, 1.608], [8.67, 4.132, 7.836], [8.334, 1.381, 2.128], [6.298, 6.976, 0.951], [7.14, 4.13, 4.974], [0.633, 3.13, 7.727], [6.797, 8.87, 7.118], [0.031, 8.485, 2.284], [1.774, 3.555, 5.103], [1.35, 6.365, 3.211], [2.964, 8.013, 4.583], [1.603, 8.932, 10.489], [6.128, 4.579, 2.137], [2.639, 2.428, 2.922], [0.588, 4.307, 1.976], [4.797, 5.09, 9.781], [3.732, 0.476, 3.836], [9.964, 3.011, 3.921], [5.0, 7.181, 7.785], [10.408, 0.172, 3.794], [1.296, 8.379, 7.707], [0.258, 8.357, 5.098], [1.31, 0.651, 8.923], [9.353, 7.697, 7.257], [4.815, 1.148, 5.96], [6.172, 0.659, 7.885], [7.26, 3.653, 10.408], [5.293, 9.065, 9.913], [3.299, 2.847, 6.808], [5.992, 3.627, 7.437], [9.151, 6.347, 1.47], [2.026, 0.688, 5.865], [5.532, 6.349, 5.19], [4.666, 3.194, 4.405], [5.207, 9.086, 5.046], [7.595, 6.136, 9.596], [8.305, 9.914, 8.904], [10.312, 10.247, 6.912], [3.713, 7.286, 1.31], [6.665, 0.459, 4.035], [7.53, 6.106, 6.987], [5.41, 1.58, 1.818], [5.079, 9.448, 2.275], [7.754, 9.122, 1.767], [4.249, 2.351, 9.412], [3.02, 7.238, 9.185], [7.094, 0.459, 0.04], [9.825, 4.686, 9.947], [9.909, 7.49, 9.864], [1.348, 6.268, 0.388], [2.726, 4.58, 8.592], [9.946, 10.034, 0.461], [3.516, 9.862, 7.816], [3.18, 5.787, 6.54], [1.692, 2.954, 10.392], [9.521, 1.925, 9.623], [9.212, 5.666, 4.021], [0.583, 5.649, 5.755], [3.237, 4.252, 1.135], [0.534, 6.079, 8.104], [8.271, 10.013, 5.652]]}}, "structure_relaxed_by_dft": {"cubic_cell_side_angstrom": 10.61, "positions_angstrom": {"Al": [[6.545, 10.167, 9.221], [10.0, 9.973, 5.18], [3.901, 9.312, 3.682], [3.742, 6.52, 5.047], [1.276, 8.116, 3.663], [10.463, 5.404, 0.762], [3.849, 5.926, 8.31], [3.309, 3.72, 10.029], [7.379, 4.407, 6.67], [8.83, 0.407, 10.198], [4.142, 8.484, 8.66], [8.672, 9.34, 7.295], [1.242, 7.41, 9.466], [8.678, 3.459, 9.465], [1.567, 2.852, 1.546], [5.168, 8.286, 0.963], [6.272, 7.245, 6.586], [3.763, 1.194, 2.233], [0.38, 7.295, 6.595], [9.886, 1.572, 2.947], [0.638, 2.215, 9.225]], "Nb": [[3.087, 2.027, 4.941], [9.211, 8.175, 1.138], [1.683, 4.393, 6.919], [4.917, 2.184, 7.707], [2.684, 5.896, 1.85], [6.794, 0.394, 2.106], [6.334, 5.238, 0.276], [1.665, 10.265, 7.456], [6.238, 10.381, 5.737], [5.68, 4.619, 3.939], [9.067, 6.154, 8.494], [0.059, 4.751, 3.987], [1.247, 10.102, 1.216]], "O": [[2.241, 9.308, 2.719], [2.774, 0.566, 0.953], [3.822, 5.553, 3.548], [0.418, 1.498, 1.589], [8.678, 4.134, 7.827], [8.319, 1.408, 2.159], [6.328, 7.007, 0.919], [7.146, 4.13, 4.97], [0.643, 3.122, 7.73], [6.804, 8.869, 7.114], [0.015, 8.478, 2.294], [1.767, 3.567, 5.105], [1.351, 6.37, 3.203], [2.964, 8.004, 4.571], [1.594, 8.92, 10.505], [6.136, 4.597, 2.134], [2.609, 2.4, 2.934], [0.604, 4.317, 1.972], [4.796, 5.096, 9.8], [3.732, 0.467, 3.843], [9.958, 3.026, 3.915], [5.017, 7.177, 7.791], [10.41, 0.187, 3.787], [1.302, 8.38, 7.714], [0.275, 8.379, 5.106], [1.291, 0.634, 8.95], [9.36, 7.698, 7.252], [4.8, 1.136, 5.966], [6.182, 0.666, 7.882], [7.25, 3.658, 10.395], [5.288, 9.071, 9.91], [3.306, 2.865, 6.807], [5.991, 3.638, 7.436], [9.149, 6.341, 1.468], [2.013, 0.687, 5.875], [5.534, 6.341, 5.187], [4.657, 3.182, 4.391], [5.207, 9.062, 5.042], [7.606, 6.132, 9.595], [8.301, 9.904, 8.905], [10.309, 10.248, 6.921], [3.73, 7.267, 1.32], [6.642, 0.443, 4.036], [7.539, 6.113, 6.983], [5.394, 1.575, 1.813], [5.073, 9.45, 2.264], [7.748, 9.145, 1.778], [4.251, 2.343, 9.411], [3.029, 7.238, 9.182], [7.098, 0.468, 0.037], [9.826, 4.677, 9.945], [9.926, 7.478, 9.866], [1.36, 6.257, 0.382], [2.73, 4.582, 8.61], [9.935, 10.023, 0.458], [3.514, 9.867, 7.823], [3.194, 5.786, 6.551], [1.691, 2.956, 10.383], [9.513, 1.923, 9.613], [9.236, 5.688, 4.023], [0.601, 5.667, 5.753], [3.232, 4.222, 1.151], [0.547, 6.071, 8.103], [8.275, 10.022, 5.65]]}}, "run_times": ["melt and quench on the learned potential PET-MAD-S 1.6 (with VASP's single points, to correct its pressure), 6 runs (98 to 104 atoms): 7,409 to 9,032 s each on 4 vCPUs (AMD EPYC).", "r²SCAN+rVV10 relaxation in VASP, 6 runs (98 to 104 atoms): 248 to 656 s each on 16 vCPUs (AMD EPYC, Intel Xeon).", "r²SCAN response to a field in VASP, 4 runs (98 to 99 atoms): 1,070 to 2,228 s each on 16 vCPUs (AMD EPYC, Intel Xeon).", "r²SCAN+rVV10 force constants in VASP, 4 runs (98 to 99 atoms): 491 to 949 s each on 16 vCPUs (AMD EPYC, Intel Xeon).", "r²SCAN+rVV10 elastic constants in VASP, 6 runs (98 to 104 atoms): 669 to 1,033 s each on 16 vCPUs (AMD EPYC, Intel Xeon).", "HSE06 levels in VASP, 4 runs (98 to 99 atoms): 130 to 187 s each on 16 vCPUs (AMD EPYC, Intel Xeon).", "r²SCAN optical spectrum in VASP, 4 runs (98 to 99 atoms): 419 to 982 s each on 16 vCPUs (AMD EPYC, Intel Xeon)."]}